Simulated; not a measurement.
{"formula": "Rb3YSc2Se6", "space_group": "C2/m", "property": "electric field gradients and quadrupole couplings", "method": {"name": "r²SCAN+rVV10", "program": "dft", "known_error": "In our tests on 74 crystals, 83 quadrupole couplings of various elements lay typically 10% from the measured ones, and within 25% four times in five, though small ones can be far off."}, "notes": ["The gradients are for atoms at rest. Vzz is the tensor's principal value of largest size. A coupling is the size of eQVzz/h, for the isotope's tabulated quadrupole moment Q (Stone, IAEA, INDC(NDS)-0833, 2021). A site's number counts its element's sites in the structure's order.", "The remaining notes are on the crystal's structure and ground state.", "The gap in r²SCAN+rVV10 is typically 20 to 30% too narrow, by our tests."], "values": {"sites": {"Rb1": {"Vzz_1e21_V_per_m2": -6.86, "asymmetry": 0.02, "isotope": "87Rb", "quadrupole_coupling_size_MHz": 22.2, "highest_NQR_line_MHz": 11.1}, "Rb2": {"Vzz_1e21_V_per_m2": -6.74, "asymmetry": 0.01, "isotope": "87Rb", "quadrupole_coupling_size_MHz": 21.8, "highest_NQR_line_MHz": 10.9}, "Y": {"Vzz_1e21_V_per_m2": 1.77, "asymmetry": 0.13}, "Sc": {"Vzz_1e21_V_per_m2": 0.25, "asymmetry": 0.19, "Vzz_axis": "at 53° to its shortest bond (to Se)", "isotope": "45Sc", "quadrupole_coupling_size_MHz": 1.35, "highest_NQR_line_MHz": 0.287}, "Se1": {"Vzz_1e21_V_per_m2": -2.67, "asymmetry": 0.46}, "Se2": {"Vzz_1e21_V_per_m2": -2.61, "asymmetry": 0.37}}}, "structure": {"cell": {"a": 7.042, "b": 12.2, "c": 8.206, "beta": 106.64}, "sites": [["Rb", "2a", 0, 0, 0], ["Rb", "4g", 0, 0.3366, 0], ["Y", "2d", 0, 0.5, 0.5], ["Sc", "4h", 0, 0.167, 0.5], ["Se", "4i", 0.218, 0, 0.6901], ["Se", "8j", 0.2366, 0.3273, 0.6915]], "relaxed_in": "r²SCAN+rVV10", "starting_structure": "a calculated one from the Alexandria database"}, "ground_state": {"method": "r²SCAN+rVV10", "program": "dft", "energy_above_hull_meV_per_atom": 6, "magnetic_order": "none"}, "run_times": {"this_property": ["r²SCAN+rVV10 single point with electric field gradients (12 atoms, 108 k-points): 19 s on 16 vCPUs (Intel Xeon)."]}}